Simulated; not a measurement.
{"formula": "MnAu6Sn", "space_group": "P4/mmm", "property": "Mössbauer parameters", "of": {"nucleus": "197Au"}, "method": {"name": "r²SCAN", "program": "dft", "known_error": "Those of linear gold(I) were 11 to 38% too small, and those of square-planar gold(III) up to 1.9 mm/s off, most of all where the measured one is near zero. These runs use the DFT code's usual PAW data, as the ground state did."}, "notes": ["The hyperfine field rests on the calculated magnetic order, leaves out its orbital and dipolar parts, which can be as large, and isn't given as a value. It has hardly been tested at this nucleus, and may be several times off.", "Spin–orbit coupling is left out, which can move the gradients at and beside Au and Sn. In our tests it moved some heavy elements' by next to nothing, and Bi's in Bi₂Se₃ by over half.", "The gradients are those of the magnetic state, whose order, uneven filling of the orbitals or slight distortion can give a site a gradient or an asymmetry that the structure's symmetry forbids.", "A range runs over a site's atoms, which the magnetic state makes differ.", "The remaining notes are on the crystal's structure and ground state.", "r²SCAN can give a metal moments that are too large, or that the real one lacks, and can choose the wrong order."], "caution": "Some of these results are doubtful; see the notes after them.", "structure": {"cell": {"a": 4.128, "c": 8.482}, "sites": [["Mn", "1a", 0, 0, 0], ["Au", "1c", 0.5, 0.5, 0], ["Au", "1d", 0.5, 0.5, 0.5], ["Au", "4i", 0, 0.5, 0.2349], ["Sn", "1b", 0, 0, 0.5]], "relaxed_in": "r²SCAN", "starting_structure": "a calculated one from the Alexandria database"}, "values": {"sites": {"Au1": {"isomer_shift_mm_per_s": null, "quadrupole_splitting_mm_per_s": -0.71, "Vzz_1e21_V_per_m2": -6.67, "asymmetry": 0.06, "Vzz_axis": "along c", "contact_hyperfine_field_T": null}, "Au2": {"isomer_shift_mm_per_s": null, "quadrupole_splitting_mm_per_s": -0.68, "Vzz_1e21_V_per_m2": -6.39, "asymmetry": 0.01, "Vzz_axis": "along c", "contact_hyperfine_field_T": null}, "Au3": {"isomer_shift_mm_per_s": null, "quadrupole_splitting_mm_per_s": -0.8, "Vzz_1e21_V_per_m2": -7.54, "asymmetry": {"from": 0.13, "to": 0.18}, "Vzz_axis": "at right angles to c", "contact_hyperfine_field_T": null}}}, "ground_state": {"method": "r²SCAN", "program": "dft", "energy_above_hull_meV_per_atom": 77, "magnetic_order": "antiferromagnetic"}, "notes_on_the_results": {"notes": ["The parameters are for atoms at rest. Velocities are for the γ ray of 77.3 keV. The splitting has the sign of eQVzz, for the ground level's tabulated quadrupole moment Q of +547 mb (Stone, IAEA, INDC(NDS)-0833, 2021). A site's number counts its element's sites in the structure's order.", "At Au1 the isomer shift comes out as +0.50 mm/s.", "At Au1, a coarser mesh of k-points changes the quadrupole splitting by 0.06 mm/s.", "At Au1 the calculation gives a contact hyperfine field of zero.", "At Au2 the isomer shift comes out as +0.64 mm/s.", "At Au2, a coarser mesh of k-points changes the quadrupole splitting by 0.06 mm/s.", "At Au2 the calculation gives a contact hyperfine field of zero.", "At Au3 the isomer shift comes out as +0.58 to +0.61 mm/s.", "At Au3 the calculation gives a contact hyperfine field of size 0.0 to 70.5 T.", "By Löwdin's projections in the DFT code, Au1's d orbitals hold 9.74 electrons, and dxy + dx²−y² − (dxz + dyz)/2 − dz² is 0.00, with z along the axis of Vzz; Au2's d orbitals hold 9.72 electrons, and dxy + dx²−y² − (dxz + dyz)/2 − dz² is −0.07, with z along the axis of Vzz; Au3's d orbitals hold 9.74 electrons, and dxy + dx²−y² − (dxz + dyz)/2 − dz² is −0.02, with z along the axis of Vzz. These counts move charge from anions to cations, so they compare only between sites with like neighbours, and to about 0.03 electron. A positive imbalance makes Vzz more positive, but uneven p orbitals, which aren't counted, often outweigh it.", "The isomer shift is against a source in Pt, from the density at the nucleus by a straight line that is fitted to the measured shifts of 12 sites. It misses those by nearly a fifth of their range, so the shift isn't given as a value."]}, "run_times": {"this_property": ["r²SCAN single point with electric field gradients (16 atoms, 660 k-points, spin-polarised): 3.1 min on 16 vCPUs (Intel Xeon).", "r²SCAN single point with electric field gradients on a coarser k-mesh as a check (16 atoms, 300 k-points, spin-polarised): 52 s on 16 vCPUs (Intel Xeon).", "r²SCAN single point (16 atoms, 288 k-points, spin-polarised): 97 s on 16 vCPUs (Intel Xeon).", "Together these used 89 vCPU-minutes."]}}